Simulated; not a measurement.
{"formula": "LaIr3Ge2", "space_group": "P6/mmm", "property": "optical response and colour of a metal", "method": {"name": "r²SCAN", "program": "dft", "known_error": "In our tests on 21 metals, its reflectance near 633 nm missed the measured one by 4 percentage points in the median, but by 19 to 28 in copper, TiN and AuAl₂, and in an earlier test by 38 in VN."}, "notes": ["The spectrum is that of independent particles, without local fields or spin–orbit coupling. The free electrons' damping isn't calculated, but taken as 0.1 eV. The transitions between bands are smeared by 0.1 eV, and their lifetimes, which would smooth peaks and dips, are left out.", "A reflectance is a flat surface's at normal incidence, and the colour is that of its mirror reflection in daylight. They and ε are means over polarisations. The film is free-standing and has that mean ε, and the sunlight is AM1.5G. The sphere is far smaller than the wavelength, and a value for a range is a mean over photon energy. The dip is the lowest clear local minimum from 390 to 750 nm, and its place is only rough.", "r²SCAN misplaces the f levels of La, so the transitions from or to them are unreliable.", "The lowest plasmon is taken as the first energy at which ε₁ rises through zero with an ε₂ under 2, or under 5 if that zero is sharp. The strongest peak of energy loss can lie far higher. Over 8 eV ε₁ often grazes zero, so the plasmon can be many eV wide, and another zero could have counted. Its energy hasn't been tested against measurement."], "structure": {"cell": {"a": 5.688, "c": 3.79}, "sites": [["La", "1a", 0, 0, 0], ["Ir", "3g", 0.5, 0, 0.5], ["Ge", "2c", "1/3", "2/3", 0]], "relaxed_in": "r²SCAN", "starting_structure": "a calculated one from the Materials Project"}, "values": {"unscreened_plasma_energy_of_free_electrons_eV": 5.09, "least_unscreened_plasma_energy_over_polarisations_eV": 2.94, "polarisation_of_plasmon_and_onset": "along c", "lowest_plasmon_eV": 15.03, "interband_onset_eV": null, "reflectance_percent": {"450 nm": 42, "550 nm": 58, "633 nm": 65, "650 nm": 67}, "permittivity_at_633_nm": {"ε1": -2.0, "ε2": 18}, "dip_in_reflectance": {"wavelength_nm": 420, "reflectance_percent": 38}, "interband_ε2": {"0.5 eV": 26, "0.75 eV": 40, "1 eV": 19, "1.25 eV": 15, "1.5 eV": 20, "2 eV": 17, "3 eV": 10, "5 eV": 8.4}, "plasmonic_quality_−ε1/ε2_at_633_nm": 0.11, "colour_CIELAB": {"L*": 81, "a*": -2, "b*": 15, "C*": 15}, "sunlight_absorbed_by_an_opaque_piece_percent": 40, "daylight_through_a_10_nm_film_percent": 26, "width_of_hyperbolic_range_eV": 0.36, "absorption_of_a_small_sphere_in_water_um2_per_um3": {"400 to 700 nm": 19, "700 to 1350 nm": 2.5}, "mean_interband_ε2_from_800_to_2500_nm": 24}, "ground_state": {"method": "r²SCAN", "program": "dft", "energy_above_hull_meV_per_atom": 9, "magnetic_order": "none"}, "notes_on_the_results": {"notes": ["The free electrons' plasma energy is 5.09 eV (2.9 across c and 7.8 along c). The plasmon is given for light polarised along c, where the crystal conducts best. That polarisation's ε₁ first rises through zero at 2.80 eV, but with an ε₂ of 6.4 that is too damped to count as a plasmon. The lowest zero that is sharp, or has little loss, is the plasmon at 15.03 eV.", "Up to 8 eV, the mean ε₂ of the transitions between bands has local peaks of 21 at 1.7 eV, 13 at 3.2 eV and 11 at 6.4 eV. For light polarised along c, the ε₂ of the transitions between bands is already over 1 at 0.3 eV, the lowest energy that is looked at, so no onset is given. A clear window, in which it stays under 1 just above the plasmon, is looked for only where the plasmon lies under 5 eV.", "At 633 nm, by axis, ε is 3.6 + 25i across c and −13 + 4.7i along c. Depending on the polarisation, it reflects 55% across c and 84% along c, a contrast of 29 points.", "Between 0.5 and 5 eV, a small sphere of it in water absorbs with its most prominent peak at 4.48 eV, where its cross-section for each volume is 41 μm² per μm³ and ε is 1.4 + 7.2i for the polarisation that absorbs most. The sphere's plasmon needs ε₁ near −3.5 and a small ε₂.", "From 1.05 eV to 1.41 eV the crystal is hyperbolic: ε₁ is negative for one polarisation and positive for another, and in both larger in size than ε₂. The loss matters least at 1.28 eV, where ε is 22 + 18i across c and −52 + 13i along c. Its lower end is set by the positive ε₁, where ε is 17 + 17i across c. Its upper end is set by the positive ε₁, where ε is 24 + 24i across c."]}, "run_times": {"this_property": ["r²SCAN single point with independent-particle optics (6 atoms, 768 k-points, 59 empty bands): 22 min on 4 vCPUs (AMD EPYC)."]}}